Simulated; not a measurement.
{"material": "Nb₃In on c-BN(110)", "family": "contacts to nitride semiconductors", "design": {"semiconductor": "c-BN", "face": "(110)", "contact": "Nb3In"}, "name": "Nb₃In on c-BN(110)", "semiconductor": "c-BN", "semiconductor_face": "(110)", "contact": "Nb3In", "contact_structure": "relaxed from COD 1538629", "contact_space_group": "Pm-3n", "spin": "none, so any magnetic order is left out", "terminating_element": null, "segregated_element": null, "method": "Periodic cells of alternating semiconductor and contact, each with two interfaces and its own orientation of the contact, which takes the strain. The learned potential PET-MAD chose each cell's endings and arrangement. Our DFT code then relaxed all but the semiconductor's middle in r²SCAN (PAW, 480 eV). A barrier joins r²SCAN's Fermi level to the bulk's HSE06 band edges through the electrostatic potential in that middle, with spin–orbit coupling in the valence edge. It and the interface energy are means of the cell's two interfaces. The interface energy is against the bulk semiconductor and the strained contact, whose strain energy is the learned potential's, at the chemical potentials given, which are in the middle of any range that is left free, and against the pure element for any added atoms. That with no reservoir has each cell at the potentials that favour it least, of those that the two crystals allow. A relaxation has settled once its forces are under 0.12 eV/Å and the next step promises under 0.03 eV, or once they are under 0.35 eV/Å and two steps have gained under 0.03 eV.", "check_against_measurements": {"summary": "This method failed its comparison with measurements on such contacts. Against published electron barriers of 13 contacts on GaN and AlN, it was 1.16 eV off (root mean square), though studies of n-type and p-type layers differ by more than that among themselves. Within one study, the difference between two contacts was 1.00 eV off, which is worse than the 0.42 eV of predicting none. AlGaN₂, BN, most compounds and interface energies are unchecked. That comparison came before the search was made to favour stoichiometric faces, and a rerun of most of its cases was still worse than predicting none. The calculated gaps of GaN and AlN are 3.15 and 5.61 eV, against a measured 3.43 (Liu et al., MRS Proceedings) and 6.02 (Physical Review B 82, 075208, 2010). So these values are this method's, and aren't known to be a real contact's.", "properties": {}}, "notes": ["every interface is clean and at 0 K; the search lets the outer 3 to 4 Å of each crystal mix, which for a reactive metal can take up most or all of the contact, as that may be only 11 Å thick", "the search is short and can miss the lowest arrangement, and the barriers have no image lowering or band bending", "the k-mesh is shifted to leave out the zone's centre, so states at a band's very edge aren't sampled; a negative barrier means that the Fermi level lies in the band, and its size is rough", "VASP supplied the band edges' small steps from the k-mesh to the true extrema, and the spin–orbit shift", "in choosing the cells, any more or less N than a stoichiometric face has was priced at whichever end of the semiconductor's range of chemical potentials favours it least"], "electron_barrier_eV": 2.83, "hole_barrier_eV": 2.95, "hse06_band_gap_eV": 5.78, "interface_energy_J_per_m2": 3.37, "interface_energy_with_no_reservoir_J_per_m2": 3.44, "values_are": "means over the cells", "cells_without_a_result": 0, "barrier_standard_error_eV": 0.16, "barrier_standard_error_is": "from the 0.27 eV by which such a contact's cells usually scatter", "chemical_potentials_against_the_elements_eV": {"B": -1.32, "N": -1.32, "Nb": -0.03, "In": -0.1}, "cells": [{"contact_face": "(110)", "contact_strains_percent": [-3.7, -3.7], "area_angstrom2": 36.9, "formula": "B60In6N60Nb20", "electron_barrier_eV": 2.87, "hole_barrier_eV": 2.91, "interface_energy_J_per_m2": 3.35, "k_mesh": [6, 4, 1], "largest_force_eV_per_angstrom": 0.262, "relaxation_settled": true, "thickest_mixed_layer_angstrom": 0.0, "contact_atoms": 26, "contact_atoms_over_3.6_angstrom_from_the_semiconductors": 14, "structure_from_the_learned_potential": {"lattice_angstrom": [[5.11, 0.0, 0.0], [0.0, 7.227, 0.0], [-0.015, 0.005, 32.42]], "species": ["Nb", "Nb", "In", "In", "Nb", "Nb", "Nb", "Nb", "N", "N", "N", "N", "B", "B", "B", "B", "N", "B", "B", "N", "B", "B", "N", "N", "N", "B", "N", "N", "N", "B", "B", "B", "B", "N", "B", "B", "B", "N", "N", "N", "N", "B", "N", "N", "N", "B", "B", "B", "N", "N", "N", "N", "B", "B", "B", "B", "N", "N", "N", "N", "B", "B", "B", "B", "N", "N", "N", "N", "B", "B", "B", "B", "N", "N", "N", "N", "B", "B", "B", "B", "N", "N", "N", "N", "B", "B", "B", "B", "N", "N", "N", "N", "B", "B", "B", "B", "N", "N", "B", "B", "N", "B", "B", "N", "B", "B", "B", "N", "N", "N", "N", "B", "N", "N", "B", "B", "N", "B", "B", "N", "B", "B", "B", "B", "N", "N", "N", "N", "Nb", "Nb", "Nb", "Nb", "In", "In", "Nb", "Nb", "Nb", "Nb", "Nb", "Nb", "In", "In", "Nb", "Nb", "Nb", "Nb"], "cartesian_positions_angstrom": [[3.844, 3.692, -13.887], [1.281, 5.57, -13.836], [1.29, 2.597, -12.95], [3.835, 6.618, -12.894], [3.847, 2.033, -11.602], [1.279, 0.004, -11.504], [2.561, 4.559, -11.257], [0.005, 4.563, -11.261], [2.564, 2.708, -9.616], [5.105, 2.707, -9.617], [0.026, 6.256, -9.604], [2.532, 6.262, -9.602], [1.28, 1.877, -9.578], [3.834, 5.472, -9.489], [1.28, 5.435, -9.437], [3.834, 1.908, -9.39], [1.278, 0.893, -8.346], [0.011, -0.016, -8.332], [2.55, -0.007, -8.332], [3.838, 0.868, -8.312], [2.563, 3.623, -8.282], [5.104, 3.614, -8.283], [3.838, 4.511, -8.264], [1.273, 4.476, -8.256], [2.56, 2.698, -7.03], [1.281, 1.798, -7.022], [5.106, 2.692, -7.032], [5.11, 6.313, -7.031], [2.553, 6.323, -7.03], [3.83, 5.419, -6.992], [3.832, 1.793, -6.998], [1.28, 5.411, -6.992], [2.556, 0.003, -5.741], [1.273, 0.902, -5.754], [5.109, -0.005, -5.746], [5.114, 3.611, -5.734], [2.556, 3.617, -5.73], [3.835, 0.901, -5.75], [3.837, 4.512, -5.745], [1.276, 4.517, -5.738], [2.551, 6.328, -4.471], [1.281, 1.808, -4.465], [5.112, 2.709, -4.471], [-0.001, 6.329, -4.472], [2.553, 2.712, -4.468], [3.832, 5.423, -4.468], [3.831, 1.81, -4.466], [1.276, 5.424, -4.46], [3.832, 4.517, -3.194], [3.832, 0.903, -3.194], [1.278, 4.517, -3.194], [1.278, 0.903, -3.194], [0.0, 0.0, -3.194], [0.0, 3.613, -3.194], [2.555, 0.0, -3.194], [2.555, 3.613, -3.194], [0.0, 6.323, -1.916], [0.0, 2.71, -1.916], [2.555, 6.323, -1.916], [2.555, 2.71, -1.916], [1.278, 1.807, -1.916], [1.278, 5.42, -1.916], [3.832, 1.807, -1.916], [3.832, 5.42, -1.916], [1.278, 0.903, -0.639], [1.278, 4.517, -0.639], [3.832, 0.903, -0.639], [3.832, 4.517, -0.639], [2.555, 3.613, -0.639], [2.555, 7.227, -0.639], [5.11, 3.613, -0.639], [5.11, 7.227, -0.639], [2.555, 2.71, 0.639], [2.555, 6.323, 0.639], [0.0, 2.71, 0.639], [0.0, 6.323, 0.639], [3.832, 5.42, 0.639], [3.832, 1.807, 0.639], [1.278, 5.42, 0.639], [1.278, 1.807, 0.639], [3.832, 4.517, 1.916], [3.832, 0.903, 1.916], [1.278, 4.517, 1.916], [1.278, 0.903, 1.916], [0.0, 0.0, 1.916], [0.0, 3.613, 1.916], [2.555, 0.0, 1.916], [2.555, 3.613, 1.916], [0.0, 6.323, 3.194], [0.0, 2.71, 3.194], [2.555, 6.323, 3.194], [2.555, 2.71, 3.194], [1.278, 1.807, 3.194], [1.278, 5.42, 3.194], [3.832, 1.807, 3.194], [3.832, 5.42, 3.194], [3.827, 0.895, 4.457], [1.274, 0.892, 4.457], [2.552, -0.009, 4.457], [5.105, -0.006, 4.46], [1.274, 4.508, 4.469], [5.102, 3.614, 4.464], [2.554, 3.608, 4.464], [3.825, 4.514, 4.478], [3.825, 1.805, 5.71], [1.269, 5.412, 5.718], [1.263, 1.81, 5.712], [5.101, 6.306, 5.75], [5.096, 2.716, 5.748], [2.542, 6.309, 5.75], [2.545, 2.71, 5.75], [3.821, 5.415, 5.748], [3.826, 0.867, 6.979], [1.267, 0.898, 6.988], [5.11, -0.008, 7.004], [2.539, -0.003, 7.001], [1.269, 4.479, 7.033], [5.092, 3.601, 7.05], [2.554, 3.598, 7.054], [3.822, 4.499, 7.069], [1.27, 5.507, 8.124], [3.828, 1.824, 8.161], [1.271, 1.863, 8.212], [3.82, 5.485, 8.31], [5.077, 2.656, 8.326], [2.576, 2.65, 8.328], [5.11, 6.314, 8.341], [2.533, 6.322, 8.34], [5.109, 0.95, 9.978], [2.552, 0.951, 9.978], [3.83, 3.628, 10.233], [1.271, 5.645, 10.329], [1.273, 3.002, 11.617], [3.828, 6.22, 11.675], [3.827, 1.957, 12.566], [1.275, 0.081, 12.619], [2.548, 4.61, 13.677], [5.106, 4.61, 13.678], [3.826, 0.071, 14.492], [1.271, 1.961, 14.493], [1.271, 6.422, 15.566], [3.826, 2.814, 15.576], [3.826, 5.576, 16.656], [1.271, 3.682, 16.658], [2.549, 0.997, 17.46], [5.101, 0.998, 17.464]]}, "structure_relaxed_in_r2scan": {"lattice_angstrom": [[5.11, 0.0, 0.0], [0.0, 7.227, 0.0], [-0.001, 0.006, 32.344]], "species": ["Nb", "Nb", "In", "In", "Nb", "Nb", "Nb", "Nb", "N", "N", "N", "N", "B", "B", "B", "B", "N", "B", "B", "N", "B", "B", "N", "N", "N", "B", "N", "N", "N", "B", "B", "B", "B", "N", "B", "B", "B", "N", "N", "N", "N", "B", "N", "N", "N", "B", "B", "B", "N", "N", "N", "N", "B", "B", "B", "B", "N", "N", "N", "N", "B", "B", "B", "B", "N", "N", "N", "N", "B", "B", "B", "B", "N", "N", "N", "N", "B", "B", "B", "B", "N", "N", "N", "N", "B", "B", "B", "B", "N", "N", "N", "N", "B", "B", "B", "B", "N", "N", "B", "B", "N", "B", "B", "N", "B", "B", "B", "N", "N", "N", "N", "B", "N", "N", "B", "B", "N", "B", "B", "N", "B", "B", "B", "B", "N", "N", "N", "N", "Nb", "Nb", "Nb", "Nb", "In", "In", "Nb", "Nb", "Nb", "Nb", "Nb", "Nb", "In", "In", "Nb", "Nb", "Nb", "Nb"], "cartesian_positions_angstrom": [[3.833, 3.606, -13.8], [1.278, 5.496, -13.839], [1.278, 2.552, -12.95], [3.833, 6.533, -12.877], [3.834, 1.964, -11.586], [1.278, -0.016, -11.511], [2.558, 4.529, -11.242], [-0.003, 4.53, -11.241], [2.562, 2.72, -9.622], [5.102, 2.722, -9.619], [0.03, 6.286, -9.615], [2.525, 6.284, -9.616], [1.276, 1.839, -9.651], [3.833, 5.506, -9.492], [1.277, 5.456, -9.451], [3.832, 1.93, -9.39], [1.278, 0.907, -8.335], [0.015, 0.011, -8.342], [2.538, 0.008, -8.343], [3.83, 0.886, -8.318], [2.561, 3.627, -8.316], [5.104, 3.63, -8.313], [3.831, 4.535, -8.28], [1.279, 4.497, -8.262], [2.56, 2.706, -7.036], [1.279, 1.804, -7.036], [5.106, 2.704, -7.035], [5.112, 6.328, -7.034], [2.551, 6.329, -7.034], [3.831, 5.43, -7.007], [3.833, 1.802, -7.008], [1.277, 5.42, -7.003], [2.555, -0.006, -5.751], [1.278, 0.895, -5.754], [5.11, -0.005, -5.752], [5.113, 3.606, -5.747], [2.552, 3.604, -5.746], [3.832, 0.899, -5.746], [3.832, 4.507, -5.745], [1.278, 4.513, -5.737], [2.556, 6.32, -4.467], [1.277, 1.801, -4.476], [5.111, 2.706, -4.469], [0.0, 6.321, -4.469], [2.554, 2.704, -4.467], [3.833, 5.414, -4.473], [3.833, 1.804, -4.468], [1.278, 5.418, -4.466], [3.832, 4.517, -3.194], [3.832, 0.903, -3.194], [1.278, 4.517, -3.194], [1.278, 0.903, -3.194], [0.0, 0.0, -3.194], [0.0, 3.613, -3.194], [2.555, 0.0, -3.194], [2.555, 3.613, -3.194], [0.0, 6.323, -1.916], [0.0, 2.71, -1.916], [2.555, 6.323, -1.916], [2.555, 2.71, -1.916], [1.278, 1.807, -1.916], [1.278, 5.42, -1.916], [3.832, 1.807, -1.916], [3.832, 5.42, -1.916], [1.278, 0.903, -0.639], [1.278, 4.517, -0.639], [3.832, 0.903, -0.639], [3.832, 4.517, -0.639], [2.555, 3.613, -0.639], [2.555, 7.227, -0.639], [5.11, 3.613, -0.639], [5.11, 7.227, -0.639], [2.555, 2.71, 0.639], [2.555, 6.323, 0.639], [0.0, 2.71, 0.639], [0.0, 6.323, 0.639], [3.832, 5.42, 0.639], [3.832, 1.807, 0.639], [1.278, 5.42, 0.639], [1.278, 1.807, 0.639], [3.832, 4.517, 1.916], [3.832, 0.903, 1.916], [1.278, 4.517, 1.916], [1.278, 0.903, 1.916], [0.0, 0.0, 1.916], [0.0, 3.613, 1.916], [2.555, 0.0, 1.916], [2.555, 3.613, 1.916], [0.0, 6.323, 3.194], [0.0, 2.71, 3.194], [2.555, 6.323, 3.194], [2.555, 2.71, 3.194], [1.278, 1.807, 3.194], [1.278, 5.42, 3.194], [3.832, 1.807, 3.194], [3.832, 5.42, 3.194], [3.834, 0.898, 4.46], [1.281, 0.9, 4.463], [2.558, -0.006, 4.473], [5.113, -0.002, 4.47], [1.278, 4.514, 4.468], [5.107, 3.616, 4.472], [2.557, 3.613, 4.474], [3.83, 4.516, 4.473], [3.834, 1.809, 5.723], [1.277, 5.419, 5.727], [1.278, 1.817, 5.729], [5.112, 6.318, 5.754], [5.109, 2.718, 5.751], [2.556, 6.312, 5.755], [2.558, 2.716, 5.753], [3.835, 5.412, 5.763], [3.829, 0.886, 6.98], [1.279, 0.918, 6.998], [5.113, 0.017, 7.032], [2.55, 0.012, 7.033], [1.276, 4.506, 7.037], [5.095, 3.626, 7.06], [2.565, 3.624, 7.062], [3.829, 4.517, 7.061], [1.275, 5.548, 8.11], [3.831, 1.844, 8.17], [1.276, 1.892, 8.209], [3.832, 5.454, 8.372], [5.079, 2.674, 8.332], [2.583, 2.672, 8.333], [5.115, 6.338, 8.34], [2.547, 6.335, 8.34], [5.112, 0.92, 9.96], [2.55, 0.919, 9.961], [3.831, 3.6, 10.23], [1.277, 5.581, 10.306], [1.276, 2.923, 11.596], [3.832, 6.169, 11.669], [3.832, 1.887, 12.558], [1.277, -0.004, 12.52], [2.547, 4.522, 13.671], [5.117, 4.522, 13.671], [3.832, 0.015, 14.44], [1.277, 1.925, 14.421], [1.277, 6.368, 15.5], [3.832, 2.755, 15.564], [3.832, 5.54, 16.643], [1.277, 3.629, 16.625], [2.561, 0.91, 17.391], [5.102, 0.91, 17.392]]}}, {"contact_face": "(100)", "contact_strains_percent": [2.1, -3.7], "area_angstrom2": 55.4, "formula": "B96In14N96Nb40", "electron_barrier_eV": 2.73, "hole_barrier_eV": 3.05, "interface_energy_J_per_m2": 3.39, "k_mesh": [6, 4, 1], "largest_force_eV_per_angstrom": 0.325, "relaxation_settled": true, "thickest_mixed_layer_angstrom": 0.0, "contact_atoms": 54, "contact_atoms_over_3.6_angstrom_from_the_semiconductors": 42, "structure_from_the_learned_potential": {"lattice_angstrom": [[5.11, 0.0, 0.0], [0.0, 10.84, 0.0], [-1.297, 1.831, 39.24]], "species": ["Nb", "In", "Nb", "Nb", "In", "Nb", "Nb", "Nb", "In", "Nb", "Nb", "In", "Nb", "Nb", "N", "N", "N", "N", "N", "N", "B", "B", "B", "B", "B", "B", "N", "B", "B", "N", "N", "B", "B", "N", "N", "N", "B", "B", "N", "N", "B", "B", "N", "N", "B", "B", "N", "B", "N", "B", "N", "N", "B", "B", "B", "B", "N", "N", "N", "B", "B", "N", "B", "B", "N", "N", "B", "N", "N", "B", "B", "B", "N", "N", "N", "N", "N", "N", "N", "N", "B", "B", "B", "B", "B", "B", "N", "N", "N", "N", "N", "N", "B", "B", "B", "B", "B", "B", "N", "N", "N", "N", "N", "N", "B", "B", "B", "B", "B", "B", "N", "N", "N", "N", "N", "N", "B", "B", "B", "B", "B", "B", "N", "N", "N", "N", "N", "N", "B", "B", "B", "B", "B", "B", "N", "N", "N", "N", "N", "N", "B", "B", "B", "B", "B", "B", "N", "N", "B", "B", "B", "B", "N", "N", "N", "N", "B", "B", "B", "N", "N", "B", "N", "N", "B", "N", "B", "N", "B", "B", "B", "B", "N", "B", "N", "B", "N", "N", "B", "B", "N", "N", "B", "B", "N", "N", "B", "N", "B", "N", "B", "B", "N", "N", "B", "B", "B", "B", "B", "N", "B", "N", "N", "N", "N", "N", "Nb", "Nb", "In", "Nb", "Nb", "In", "Nb", "Nb", "Nb", "In", "Nb", "Nb", "In", "Nb", "Nb", "Nb", "In", "In", "Nb", "Nb", "Nb", "Nb", "Nb", "Nb", "In", "In", "Nb", "Nb", "Nb", "Nb", "Nb", "Nb", "In", "In", "Nb", "Nb", "Nb", "Nb", "Nb", "Nb"], "cartesian_positions_angstrom": [[3.846, 0.236, -14.415], [1.289, 9.732, -14.348], [3.844, 2.981, -14.308], [3.844, 8.345, -14.237], [1.288, 4.333, -14.144], [3.845, 5.74, -14.094], [1.288, 1.55, -13.024], [1.29, 7.083, -12.921], [3.844, 1.54, -11.857], [2.533, 9.764, -11.682], [0.034, 9.765, -11.682], [3.848, 7.145, -11.49], [0.014, 4.263, -11.404], [2.556, 4.259, -11.404], [5.092, 6.167, -9.596], [2.571, 6.163, -9.605], [0.01, 2.728, -9.565], [2.553, 2.731, -9.562], [2.553, 9.925, -9.545], [5.115, 9.93, -9.541], [3.835, 9.116, -9.534], [1.278, 5.408, -9.526], [1.278, 9.129, -9.514], [3.831, 5.349, -9.466], [3.836, 1.977, -9.394], [1.283, 2.02, -9.351], [1.278, 8.067, -8.394], [2.556, 7.176, -8.374], [5.108, 7.183, -8.366], [3.83, 8.071, -8.376], [1.281, 0.914, -8.345], [2.557, 0.016, -8.326], [5.109, 0.024, -8.322], [3.828, 0.912, -8.329], [1.287, 4.486, -8.254], [3.84, 4.46, -8.228], [0.011, 3.618, -8.216], [2.561, 3.619, -8.216], [5.109, 9.927, -7.058], [2.552, 9.931, -7.052], [1.277, 9.017, -7.05], [3.831, 9.015, -7.046], [2.553, 6.317, -7.035], [-0.001, 6.315, -7.038], [1.276, 5.42, -6.993], [3.833, 5.419, -6.988], [5.11, 2.687, -6.985], [1.275, 1.797, -6.974], [2.544, 2.691, -6.987], [3.826, 1.801, -6.977], [3.836, 8.133, -5.768], [1.277, 8.133, -5.773], [0.0, 7.225, -5.758], [2.558, 7.233, -5.757], [-0.006, -0.021, -5.748], [2.549, -0.024, -5.74], [1.273, 0.882, -5.752], [3.823, 0.885, -5.747], [1.272, 4.518, -5.733], [5.11, 3.615, -5.711], [2.551, 3.62, -5.714], [3.832, 4.52, -5.728], [3.837, 9.029, -4.469], [1.279, 9.029, -4.469], [2.557, 9.929, -4.471], [0.003, 9.933, -4.473], [1.278, 1.798, -4.461], [-0.005, 6.34, -4.469], [2.545, 6.332, -4.476], [1.266, 5.427, -4.464], [3.831, 5.432, -4.458], [3.831, 1.798, -4.456], [-0.002, 2.701, -4.461], [2.555, 2.704, -4.464], [3.832, 4.517, -3.194], [3.832, 8.13, -3.194], [3.832, 0.903, -3.194], [1.278, 4.517, -3.194], [1.278, 8.13, -3.194], [1.278, 0.903, -3.194], [0.0, 7.227, -3.194], [0.0, 0.0, -3.194], [0.0, 3.613, -3.194], [2.555, 7.227, -3.194], [2.555, 0.0, -3.194], [2.555, 3.613, -3.194], [0.0, 6.323, -1.916], [0.0, 9.936, -1.916], [0.0, 2.71, -1.916], [2.555, 6.323, -1.916], [2.555, 9.936, -1.916], [2.555, 2.71, -1.916], [1.278, 9.033, -1.916], [1.278, 1.807, -1.916], [1.278, 5.42, -1.916], [3.832, 9.033, -1.916], [3.832, 1.807, -1.916], [3.832, 5.42, -1.916], [1.278, 8.13, -0.639], [1.278, 0.903, -0.639], [1.278, 4.517, -0.639], [3.832, 8.13, -0.639], [3.832, 0.903, -0.639], [3.832, 4.517, -0.639], [2.555, 0.0, -0.639], [2.555, 3.613, -0.639], [2.555, 7.227, -0.639], [5.11, 0.0, -0.639], [5.11, 3.613, -0.639], [5.11, 7.227, -0.639], [2.555, 9.936, 0.639], [2.555, 2.71, 0.639], [2.555, 6.323, 0.639], [0.0, 9.936, 0.639], [0.0, 2.71, 0.639], [0.0, 6.323, 0.639], [3.832, 1.807, 0.639], [3.832, 5.42, 0.639], [3.832, 9.033, 0.639], [1.278, 1.807, 0.639], [1.278, 5.42, 0.639], [1.278, 9.033, 0.639], [3.832, 0.903, 1.916], [3.832, 4.517, 1.916], [3.832, 8.13, 1.916], [1.278, 0.903, 1.916], [1.278, 4.517, 1.916], [1.278, 8.13, 1.916], [0.0, 3.613, 1.916], [0.0, 7.227, 1.916], [0.0, 0.0, 1.916], [2.555, 3.613, 1.916], [2.555, 7.227, 1.916], [2.555, 0.0, 1.916], [0.0, 2.71, 3.194], [0.0, 6.323, 3.194], [0.0, 9.936, 3.194], [2.555, 2.71, 3.194], [2.555, 6.323, 3.194], [2.555, 9.936, 3.194], [1.278, 5.42, 3.194], [1.278, 9.033, 3.194], [1.278, 1.807, 3.194], [3.832, 5.42, 3.194], [3.832, 9.033, 3.194], [3.832, 1.807, 3.194], [1.275, 4.508, 4.46], [3.829, 4.509, 4.457], [-0.0, 7.237, 4.455], [2.555, 7.238, 4.456], [5.107, 3.604, 4.463], [2.554, 3.606, 4.454], [3.833, 0.897, 4.471], [1.275, 8.142, 4.474], [1.274, 0.898, 4.468], [3.832, 8.142, 4.472], [0.001, 0.001, 4.466], [2.554, 0.002, 4.472], [3.833, 5.427, 5.702], [2.553, 6.32, 5.714], [0.0, 6.325, 5.722], [1.277, 5.425, 5.705], [5.11, 2.689, 5.748], [2.556, 2.696, 5.746], [1.277, 1.789, 5.74], [5.11, 9.945, 5.768], [3.836, 1.787, 5.746], [2.555, 9.941, 5.769], [1.277, 9.042, 5.756], [3.834, 9.04, 5.756], [-0.003, 3.609, 6.961], [2.553, 3.614, 6.972], [3.834, 4.506, 6.979], [2.554, 7.22, 6.974], [1.269, 4.503, 6.979], [-0.002, 7.226, 6.986], [3.831, 8.126, 7.034], [1.275, 8.122, 7.026], [5.111, -0.012, 7.047], [2.553, -0.014, 7.051], [1.274, 0.898, 7.05], [3.833, 0.893, 7.054], [3.835, 5.432, 8.209], [1.272, 5.433, 8.208], [2.556, 6.269, 8.223], [-0.004, 6.295, 8.242], [1.28, 1.833, 8.316], [2.552, 2.721, 8.313], [3.827, 1.83, 8.321], [-0.002, 2.722, 8.33], [3.829, 8.986, 8.37], [1.277, 8.984, 8.362], [2.552, 9.876, 8.378], [5.107, 9.872, 8.391], [0.006, 3.828, 9.344], [2.558, 3.783, 9.385], [2.548, 7.158, 9.458], [5.107, 0.104, 9.505], [-0.006, 7.216, 9.512], [1.272, 0.9, 9.534], [2.548, 0.083, 9.532], [3.827, 0.891, 9.535], [3.842, 4.544, 9.551], [1.276, 4.547, 9.553], [1.288, 7.974, 9.599], [3.808, 7.971, 9.601], [3.837, 6.087, 11.39], [1.274, 6.09, 11.391], [2.557, 8.964, 11.484], [1.25, 0.739, 11.678], [3.857, 0.741, 11.677], [2.559, 3.363, 11.85], [5.111, 8.894, 12.914], [0.003, 3.365, 13.011], [2.555, 7.556, 14.09], [5.108, 6.147, 14.13], [2.552, 10.164, 14.234], [2.553, 4.801, 14.302], [5.106, 0.708, 14.338], [2.552, 2.058, 14.402], [5.105, 8.817, 15.473], [5.107, 3.465, 15.531], [2.55, 8.835, 16.891], [2.552, 3.445, 16.965], [1.271, 6.147, 16.884], [1.292, 0.71, 16.962], [3.834, 6.146, 16.885], [3.813, 0.707, 16.962], [5.105, 8.851, 18.279], [5.107, 3.443, 18.298], [5.104, 6.152, 19.614], [5.105, 0.722, 19.614], [2.55, 10.152, 19.615], [2.549, 4.771, 19.614], [2.551, 7.547, 19.618], [2.551, 2.119, 19.617], [5.105, 8.853, 20.952], [5.105, 3.444, 20.932], [2.55, 8.844, 22.34], [2.55, 3.454, 22.264], [1.268, 6.156, 22.346], [1.29, 0.717, 22.269], [3.832, 6.155, 22.346], [3.81, 0.714, 22.268], [5.104, 8.832, 23.758], [5.105, 3.48, 23.699]]}, "structure_relaxed_in_r2scan": {"lattice_angstrom": [[5.11, 0.0, 0.0], [0.0, 10.84, 0.0], [-1.283, 1.802, 39.171]], "species": ["Nb", "In", "Nb", "Nb", "In", "Nb", "Nb", "Nb", "In", "Nb", "Nb", "In", "Nb", "Nb", "N", "N", "N", "N", "N", "N", "B", "B", "B", "B", "B", "B", "N", "B", "B", "N", "N", "B", "B", "N", "N", "N", "B", "B", "N", "N", "B", "B", "N", "N", "B", "B", "N", "B", "N", "B", "N", "N", "B", "B", "B", "B", "N", "N", "N", "B", "B", "N", "B", "B", "N", "N", "B", "N", "N", "B", "B", "B", "N", "N", "N", "N", "N", "N", "N", "N", "B", "B", "B", "B", "B", "B", "N", "N", "N", "N", "N", "N", "B", "B", "B", "B", "B", "B", "N", "N", "N", "N", "N", "N", "B", "B", "B", "B", "B", "B", "N", "N", "N", "N", "N", "N", "B", "B", "B", "B", "B", "B", "N", "N", "N", "N", "N", "N", "B", "B", "B", "B", "B", "B", "N", "N", "N", "N", "N", "N", "B", "B", "B", "B", "B", "B", "N", "N", "B", "B", "B", "B", "N", "N", "N", "N", "B", "B", "B", "N", "N", "B", "N", "N", "B", "N", "B", "N", "B", "B", "B", "B", "N", "B", "N", "B", "N", "N", "B", "B", "N", "N", "B", "B", "N", "N", "B", "N", "B", "N", "B", "B", "N", "N", "B", "B", "B", "B", "B", "N", "B", "N", "N", "N", "N", "N", "Nb", "Nb", "In", "Nb", "Nb", "In", "Nb", "Nb", "Nb", "In", "Nb", "Nb", "In", "Nb", "Nb", "Nb", "In", "In", "Nb", "Nb", "Nb", "Nb", "Nb", "Nb", "In", "In", "Nb", "Nb", "Nb", "Nb", "Nb", "Nb", "In", "In", "Nb", "Nb", "Nb", "Nb", "Nb", "Nb"], "cartesian_positions_angstrom": [[3.835, 0.318, -14.399], [1.28, 9.78, -14.327], [3.834, 3.05, -14.312], [3.834, 8.372, -14.183], [1.28, 4.382, -14.105], [3.835, 5.802, -13.98], [1.279, 1.531, -13.006], [1.279, 7.178, -12.891], [3.834, 1.629, -11.837], [2.52, 9.866, -11.669], [0.039, 9.866, -11.669], [3.834, 7.243, -11.444], [-0.01, 4.366, -11.372], [2.57, 4.366, -11.371], [5.098, 6.167, -9.594], [2.572, 6.168, -9.591], [0.016, 2.765, -9.547], [2.545, 2.767, -9.546], [2.553, 9.93, -9.525], [5.115, 9.93, -9.525], [3.834, 9.118, -9.543], [1.28, 5.408, -9.49], [1.279, 9.129, -9.518], [3.835, 5.361, -9.455], [3.835, 1.971, -9.46], [1.281, 2.047, -9.371], [1.277, 8.076, -8.386], [2.556, 7.192, -8.37], [5.113, 7.186, -8.371], [3.837, 8.075, -8.378], [1.274, 0.946, -8.335], [2.556, 0.048, -8.35], [5.108, 0.04, -8.345], [3.835, 0.935, -8.326], [1.28, 4.503, -8.235], [3.834, 4.478, -8.225], [0.006, 3.628, -8.241], [2.554, 3.627, -8.238], [5.112, 9.939, -7.051], [2.556, 9.948, -7.055], [1.282, 9.034, -7.06], [3.831, 9.03, -7.064], [2.558, 6.318, -7.034], [0.003, 6.317, -7.031], [1.28, 5.426, -6.994], [3.835, 5.421, -6.995], [5.11, 2.705, -6.988], [1.278, 1.822, -6.992], [2.556, 2.705, -6.983], [3.833, 1.812, -7.001], [3.832, 8.133, -5.773], [1.276, 8.133, -5.775], [-0.001, 7.229, -5.765], [2.554, 7.232, -5.77], [-0.0, -0.009, -5.757], [2.554, -0.009, -5.754], [1.277, 0.896, -5.756], [3.832, 0.893, -5.75], [1.278, 4.52, -5.723], [5.112, 3.616, -5.723], [2.555, 3.618, -5.718], [3.835, 4.52, -5.723], [3.832, 9.028, -4.48], [1.275, 9.028, -4.479], [2.553, 9.93, -4.477], [-0.002, 9.933, -4.478], [1.277, 1.802, -4.465], [0.003, 6.328, -4.473], [2.56, 6.336, -4.477], [1.285, 5.428, -4.463], [3.833, 5.426, -4.462], [3.834, 1.797, -4.465], [-0.003, 2.704, -4.464], [2.559, 2.701, -4.461], [3.832, 4.517, -3.194], [3.832, 8.13, -3.194], [3.832, 0.903, -3.194], [1.278, 4.517, -3.194], [1.278, 8.13, -3.194], [1.278, 0.903, -3.194], [0.0, 7.227, -3.194], [0.0, 0.0, -3.194], [0.0, 3.613, -3.194], [2.555, 7.227, -3.194], [2.555, 0.0, -3.194], [2.555, 3.613, -3.194], [0.0, 6.323, -1.916], [0.0, 9.936, -1.916], [0.0, 2.71, -1.916], [2.555, 6.323, -1.916], [2.555, 9.936, -1.916], [2.555, 2.71, -1.916], [1.278, 9.033, -1.916], [1.278, 1.807, -1.916], [1.278, 5.42, -1.916], [3.832, 9.033, -1.916], [3.832, 1.807, -1.916], [3.832, 5.42, -1.916], [1.278, 8.13, -0.639], [1.278, 0.903, -0.639], [1.278, 4.517, -0.639], [3.832, 8.13, -0.639], [3.832, 0.903, -0.639], [3.832, 4.517, -0.639], [2.555, 0.0, -0.639], [2.555, 3.613, -0.639], [2.555, 7.227, -0.639], [5.11, 0.0, -0.639], [5.11, 3.613, -0.639], [5.11, 7.227, -0.639], [2.555, 9.936, 0.639], [2.555, 2.71, 0.639], [2.555, 6.323, 0.639], [0.0, 9.936, 0.639], [0.0, 2.71, 0.639], [0.0, 6.323, 0.639], [3.832, 1.807, 0.639], [3.832, 5.42, 0.639], [3.832, 9.033, 0.639], [1.278, 1.807, 0.639], [1.278, 5.42, 0.639], [1.278, 9.033, 0.639], [3.832, 0.903, 1.916], [3.832, 4.517, 1.916], [3.832, 8.13, 1.916], [1.278, 0.903, 1.916], [1.278, 4.517, 1.916], [1.278, 8.13, 1.916], [0.0, 3.613, 1.916], [0.0, 7.227, 1.916], [0.0, 0.0, 1.916], [2.555, 3.613, 1.916], [2.555, 7.227, 1.916], [2.555, 0.0, 1.916], [0.0, 2.71, 3.194], [0.0, 6.323, 3.194], [0.0, 9.936, 3.194], [2.555, 2.71, 3.194], [2.555, 6.323, 3.194], [2.555, 9.936, 3.194], [1.278, 5.42, 3.194], [1.278, 9.033, 3.194], [1.278, 1.807, 3.194], [3.832, 5.42, 3.194], [3.832, 9.033, 3.194], [3.832, 1.807, 3.194], [1.281, 4.513, 4.464], [3.831, 4.512, 4.464], [-0.0, 7.237, 4.461], [2.555, 7.236, 4.461], [5.111, 3.608, 4.465], [2.555, 3.607, 4.463], [3.834, 0.899, 4.478], [1.277, 8.141, 4.476], [1.276, 0.9, 4.479], [3.833, 8.142, 4.476], [0.001, -0.005, 4.48], [2.555, -0.004, 4.48], [3.833, 5.425, 5.722], [2.553, 6.326, 5.719], [-0.0, 6.328, 5.72], [1.275, 5.424, 5.724], [5.108, 2.701, 5.754], [2.554, 2.702, 5.749], [1.277, 1.8, 5.756], [5.109, 9.937, 5.773], [3.83, 1.799, 5.756], [2.554, 9.939, 5.773], [1.277, 9.036, 5.771], [3.831, 9.035, 5.772], [-0.001, 3.626, 6.99], [2.554, 3.619, 7.001], [3.833, 4.512, 6.987], [2.554, 7.226, 6.994], [1.275, 4.512, 6.989], [0.001, 7.232, 6.994], [3.832, 8.123, 7.038], [1.278, 8.124, 7.036], [5.11, -0.002, 7.059], [2.554, -0.0, 7.062], [1.274, 0.911, 7.054], [3.835, 0.912, 7.055], [3.836, 5.437, 8.239], [1.274, 5.437, 8.24], [2.555, 6.284, 8.224], [-0.001, 6.308, 8.234], [1.279, 1.853, 8.347], [2.554, 2.745, 8.329], [3.83, 1.854, 8.348], [0.0, 2.754, 8.337], [3.832, 9.0, 8.372], [1.278, 9.0, 8.371], [2.555, 9.888, 8.379], [5.11, 9.884, 8.388], [-0.0, 3.857, 9.371], [2.555, 3.782, 9.463], [2.555, 7.169, 9.453], [5.109, 0.1, 9.518], [0.0, 7.214, 9.487], [1.274, 0.9, 9.526], [2.556, 0.089, 9.544], [3.836, 0.903, 9.527], [3.845, 4.578, 9.546], [1.264, 4.577, 9.547], [1.292, 7.976, 9.591], [3.818, 7.976, 9.591], [3.82, 6.181, 11.37], [1.29, 6.181, 11.37], [2.555, 9.056, 11.446], [1.24, 0.838, 11.67], [3.87, 0.838, 11.671], [2.556, 3.443, 11.839], [5.11, 8.99, 12.89], [0.001, 3.339, 13.006], [2.555, 7.611, 13.977], [5.11, 6.192, 14.106], [2.554, 10.179, 14.19], [2.555, 4.858, 14.317], [5.11, 0.749, 14.329], [2.555, 2.126, 14.398], [5.108, 8.865, 15.449], [5.109, 3.507, 15.521], [2.553, 8.879, 16.866], [2.555, 3.487, 16.955], [1.276, 6.2, 16.871], [1.291, 0.751, 16.957], [3.831, 6.2, 16.871], [3.817, 0.746, 16.956], [5.108, 8.885, 18.249], [5.11, 3.47, 18.275], [5.107, 6.182, 19.586], [5.108, 0.759, 19.586], [2.552, 10.18, 19.586], [2.552, 4.8, 19.586], [2.553, 7.601, 19.588], [2.554, 2.159, 19.587], [5.105, 8.883, 20.924], [5.107, 3.469, 20.899], [2.55, 8.88, 22.307], [2.552, 3.489, 22.218], [1.274, 6.202, 22.301], [1.289, 0.752, 22.216], [3.829, 6.201, 22.302], [3.814, 0.747, 22.216], [5.106, 8.857, 23.724], [5.107, 3.5, 23.652]]}}, {"contact_face": "(100)", "contact_strains_percent": [2.1, -3.7], "area_angstrom2": 55.4, "formula": "B84In14N85Nb40", "electron_barrier_eV": 2.9, "hole_barrier_eV": 2.88, "interface_energy_J_per_m2": 3.37, "rough_electron_barriers_at_the_semiconductors_upper_and_lower_faces_from_the_field_in_its_middle_eV": [2.73, 3.07], "k_mesh": [4, 4, 1], "largest_force_eV_per_angstrom": 0.105, "relaxation_settled": true, "thickest_mixed_layer_angstrom": 0.0, "contact_atoms": 54, "contact_atoms_over_3.6_angstrom_from_the_semiconductors": 38, "structure_from_the_learned_potential": {"lattice_angstrom": [[0.0, 7.227, 0.0], [-7.665, 0.0, 0.0], [-2.411, 1.646, 36.701]], "species": ["Nb", "Nb", "In", "In", "Nb", "Nb", "Nb", "Nb", "In", "Nb", "Nb", "In", "Nb", "Nb", "N", "B", "N", "N", "B", "N", "N", "N", "N", "B", "B", "B", "B", "N", "N", "N", "B", "B", "N", "B", "B", "B", "N", "B", "N", "B", "B", "N", "N", "N", "N", "B", "N", "B", "B", "B", "N", "B", "B", "N", "N", "B", "N", "B", "N", "B", "N", "B", "N", "N", "N", "N", "N", "N", "N", "B", "B", "B", "B", "B", "B", "N", "N", "N", "N", "N", "N", "B", "B", "B", "B", "B", "B", "N", "N", "N", "N", "N", "N", "B", "B", "B", "B", "B", "B", "N", "N", "N", "N", "N", "N", "B", "B", "B", "B", "B", "B", "N", "N", "N", "N", "N", "N", "B", "B", "B", "B", "B", "B", "N", "N", "N", "N", "N", "N", "B", "B", "B", "B", "B", "B", "B", "B", "N", "B", "N", "B", "N", "B", "N", "B", "N", "N", "B", "B", "B", "B", "N", "N", "N", "B", "N", "N", "B", "N", "B", "N", "N", "B", "B", "B", "B", "B", "N", "N", "N", "N", "B", "B", "B", "B", "B", "N", "N", "N", "N", "B", "N", "N", "Nb", "Nb", "Nb", "In", "In", "Nb", "Nb", "Nb", "Nb", "In", "Nb", "In", "Nb", "Nb", "Nb", "Nb", "In", "In", "Nb", "Nb", "Nb", "Nb", "Nb", "Nb", "In", "In", "Nb", "Nb", "Nb", "Nb", "Nb", "Nb", "In", "In", "Nb", "Nb", "Nb", "Nb", "Nb", "Nb"], "cartesian_positions_angstrom": [[-1.136, 5.971, -13.057], [-3.141, 4.24, -12.988], [-2.183, 1.481, -13.006], [-5.955, 5.1, -12.996], [-4.986, 2.366, -12.924], [-6.957, 0.619, -12.938], [-0.322, 3.326, -11.71], [-4.14, 7.046, -11.447], [-2.155, 5.163, -10.43], [-1.163, 0.614, -10.421], [-7.019, 5.957, -10.429], [-6.141, 1.791, -10.301], [-4.897, 4.391, -10.242], [-3.225, 2.107, -10.175], [-5.136, 6.5, -9.706], [-5.097, 0.037, -8.357], [-6.4, 4.456, -8.323], [-3.807, 0.929, -8.297], [-7.646, 0.066, -8.283], [-1.296, 4.431, -8.272], [-1.277, 0.885, -8.268], [-3.847, 4.447, -8.242], [-6.374, 0.894, -8.245], [-2.558, 0.144, -8.173], [-2.573, 3.67, -8.139], [-5.113, 3.652, -8.114], [-0.011, 3.764, -8.08], [-2.556, 6.303, -7.073], [-0.005, 6.297, -7.057], [-5.109, 6.315, -7.052], [-6.378, 5.435, -7.036], [-1.28, 5.419, -7.027], [-7.668, 2.692, -7.043], [-3.85, 5.431, -7.029], [-1.278, 1.801, -7.016], [-6.38, 1.782, -7.016], [-2.558, 2.677, -7.0], [-3.836, 1.785, -7.003], [-5.117, 2.671, -6.995], [-5.112, -0.007, -5.743], [0.006, -0.01, -5.742], [-6.392, 4.517, -5.755], [-1.285, 4.513, -5.742], [-1.27, 0.89, -5.742], [-3.838, 4.514, -5.745], [-2.55, -0.004, -5.723], [-6.392, 0.89, -5.74], [-5.115, 3.614, -5.715], [-2.564, 3.617, -5.711], [-0.001, 3.625, -5.716], [-3.829, 0.885, -5.739], [-6.385, 5.42, -4.463], [-1.275, 5.423, -4.461], [0.004, 2.709, -4.476], [-5.11, 6.317, -4.475], [-1.275, 1.806, -4.461], [-2.558, 6.315, -4.47], [-3.836, 5.415, -4.463], [0.001, 6.32, -4.476], [-6.382, 1.799, -4.461], [-5.111, 2.712, -4.467], [-3.832, 1.806, -4.46], [-2.551, 2.709, -4.464], [-1.278, 4.517, -3.194], [-1.278, 0.903, -3.194], [-6.387, 4.517, -3.194], [-6.387, 0.903, -3.194], [-3.832, 4.517, -3.194], [-3.832, 0.903, -3.194], [0.0, 0.0, -3.194], [0.0, 3.613, -3.194], [-5.11, 0.0, -3.194], [-5.11, 3.613, -3.194], [-2.555, 0.0, -3.194], [-2.555, 3.613, -3.194], [0.0, 6.323, -1.916], [0.0, 2.71, -1.916], [-5.11, 6.323, -1.916], [-5.11, 2.71, -1.916], [-2.555, 6.323, -1.916], [-2.555, 2.71, -1.916], [-6.387, 1.807, -1.916], [-6.387, 5.42, -1.916], [-3.832, 1.807, -1.916], [-3.832, 5.42, -1.916], [-1.278, 1.807, -1.916], [-1.278, 5.42, -1.916], [-6.387, 0.903, -0.639], [-6.387, 4.517, -0.639], [-3.832, 0.903, -0.639], [-3.832, 4.517, -0.639], [-1.278, 0.903, -0.639], [-1.278, 4.517, -0.639], [-5.11, 3.613, -0.639], [-5.11, 7.227, -0.639], [-2.555, 3.613, -0.639], [-2.555, 7.227, -0.639], [0.0, 3.613, -0.639], [0.0, 7.227, -0.639], [-5.11, 2.71, 0.639], [-5.11, 6.323, 0.639], [-2.555, 2.71, 0.639], [-2.555, 6.323, 0.639], [-7.665, 2.71, 0.639], [-7.665, 6.323, 0.639], [-3.832, 5.42, 0.639], [-3.832, 1.807, 0.639], [-1.278, 5.42, 0.639], [-1.278, 1.807, 0.639], [-6.387, 5.42, 0.639], [-6.387, 1.807, 0.639], [-3.832, 4.517, 1.916], [-3.832, 0.903, 1.916], [-1.278, 4.517, 1.916], [-1.278, 0.903, 1.916], [-6.387, 4.517, 1.916], [-6.387, 0.903, 1.916], [-2.555, 0.0, 1.916], [-2.555, 3.613, 1.916], [0.0, 0.0, 1.916], [0.0, 3.613, 1.916], [-5.11, 0.0, 1.916], [-5.11, 3.613, 1.916], [-2.555, 6.323, 3.194], [-2.555, 2.71, 3.194], [0.0, 6.323, 3.194], [0.0, 2.71, 3.194], [-5.11, 6.323, 3.194], [-5.11, 2.71, 3.194], [-1.278, 1.807, 3.194], [-1.278, 5.42, 3.194], [-6.387, 1.807, 3.194], [-6.387, 5.42, 3.194], [-3.832, 1.807, 3.194], [-3.832, 5.42, 3.194], [-2.559, 0.004, 4.452], [-5.114, -0.004, 4.46], [-1.282, 0.902, 4.468], [-7.666, 0.002, 4.465], [-3.84, 0.904, 4.464], [-7.665, 3.613, 4.46], [-3.832, 4.514, 4.472], [-2.556, 3.609, 4.465], [-6.391, 4.51, 4.473], [-5.11, 3.619, 4.459], [-1.279, 4.508, 4.474], [-6.387, 0.906, 4.479], [-3.835, 1.806, 5.712], [-3.838, 5.424, 5.712], [-1.28, 1.811, 5.715], [-6.389, 1.82, 5.72], [-2.561, 6.31, 5.733], [-5.118, 6.312, 5.743], [-7.67, 6.319, 5.757], [-1.279, 5.418, 5.726], [-7.668, 2.706, 5.745], [-2.558, 2.705, 5.746], [-6.397, 5.416, 5.73], [-5.112, 2.712, 5.754], [-2.554, -0.008, 6.985], [-3.844, 0.862, 6.993], [-1.289, 0.868, 7.002], [-5.11, -0.014, 7.013], [-5.112, 3.627, 7.028], [-7.667, -0.001, 7.038], [-0.01, 3.607, 7.03], [-2.563, 3.605, 7.04], [-6.38, 0.885, 7.055], [-3.828, 4.498, 7.048], [-6.398, 4.489, 7.04], [-1.282, 4.489, 7.065], [-6.398, 1.959, 8.101], [-3.846, 1.842, 8.12], [-3.808, 5.568, 8.109], [-1.315, 1.845, 8.174], [-1.269, 5.525, 8.198], [-2.588, 2.638, 8.241], [-5.084, 6.268, 8.243], [-0.026, 2.617, 8.27], [-7.662, 6.298, 8.283], [-6.369, 5.445, 8.288], [-2.536, 6.313, 8.298], [-5.116, 2.671, 8.346], [-1.856, 0.201, 10.209], [-3.507, 2.37, 10.286], [-5.541, 4.031, 10.386], [-4.74, 7.0, 10.396], [-0.79, 3.293, 10.416], [-7.442, 5.921, 10.443], [-2.785, 5.082, 11.568], [-6.607, 1.424, 11.69], [-1.722, 2.27, 12.968], [-4.553, 3.132, 12.988], [-5.552, 5.888, 12.983], [-0.759, 6.751, 13.016], [-3.572, 0.403, 13.006], [-7.38, 4.007, 13.024], [-2.64, 4.919, 14.299], [-6.469, 1.313, 14.296], [-0.73, 3.109, 15.67], [-4.562, 6.726, 15.666], [-7.41, 5.873, 15.677], [-3.573, 2.266, 15.653], [-1.729, 0.358, 15.67], [-5.554, 3.975, 15.666], [-2.643, 4.929, 16.979], [-6.477, 1.313, 16.992], [-0.73, 6.732, 18.356], [-4.559, 3.122, 18.35], [-5.554, 5.879, 18.345], [-1.719, 2.272, 18.362], [-7.405, 3.971, 18.361], [-3.567, 0.359, 18.344], [-2.637, 4.919, 19.726], [-6.48, 1.321, 19.72], [-0.727, 3.122, 21.067], [-4.562, 6.725, 21.014], [-7.4, 5.885, 21.05], [-3.576, 2.26, 21.034], [-1.714, 0.369, 21.035], [-5.562, 3.969, 21.048], [-2.651, 4.934, 22.408], [-6.465, 1.312, 22.368]]}, "structure_relaxed_in_r2scan": {"lattice_angstrom": [[0.0, 7.227, 0.0], [-7.665, 0.0, 0.0], [-2.325, 1.483, 36.572]], "species": ["Nb", "Nb", "In", "In", "Nb", "Nb", "Nb", "Nb", "In", "Nb", "Nb", "In", "Nb", "Nb", "N", "B", "N", "N", "B", "N", "N", "N", "N", "B", "B", "B", "B", "N", "N", "N", "B", "B", "N", "B", "B", "B", "N", "B", "N", "B", "B", "N", "N", "N", "N", "B", "N", "B", "B", "B", "N", "B", "B", "N", "N", "B", "N", "B", "N", "B", "N", "B", "N", "N", "N", "N", "N", "N", "N", "B", "B", "B", "B", "B", "B", "N", "N", "N", "N", "N", "N", "B", "B", "B", "B", "B", "B", "N", "N", "N", "N", "N", "N", "B", "B", "B", "B", "B", "B", "N", "N", "N", "N", "N", "N", "B", "B", "B", "B", "B", "B", "N", "N", "N", "N", "N", "N", "B", "B", "B", "B", "B", "B", "N", "N", "N", "N", "N", "N", "B", "B", "B", "B", "B", "B", "B", "B", "N", "B", "N", "B", "N", "B", "N", "B", "N", "N", "B", "B", "B", "B", "N", "N", "N", "B", "N", "N", "B", "N", "B", "N", "N", "B", "B", "B", "B", "B", "N", "N", "N", "N", "B", "B", "B", "B", "B", "N", "N", "N", "N", "B", "N", "N", "Nb", "Nb", "Nb", "In", "In", "Nb", "Nb", "Nb", "Nb", "In", "Nb", "In", "Nb", "Nb", "Nb", "Nb", "In", "In", "Nb", "Nb", "Nb", "Nb", "Nb", "Nb", "In", "In", "Nb", "Nb", "Nb", "Nb", "Nb", "Nb", "In", "In", "Nb", "Nb", "Nb", "Nb", "Nb", "Nb"], "cartesian_positions_angstrom": [[-1.207, 6.093, -12.958], [-3.267, 4.424, -12.866], [-2.28, 1.631, -12.965], [-6.061, 5.25, -12.996], [-5.054, 2.54, -12.908], [-7.045, 0.809, -12.94], [-0.427, 3.459, -11.688], [-4.225, 7.186, -11.44], [-2.206, 5.35, -10.278], [-1.28, 0.811, -10.353], [-7.094, 6.266, -10.541], [-6.257, 1.908, -10.235], [-5.05, 4.515, -10.288], [-3.342, 2.359, -10.169], [-5.185, 6.556, -9.722], [-5.097, 0.072, -8.371], [-6.386, 4.459, -8.296], [-3.811, 0.962, -8.299], [-7.655, 0.099, -8.304], [-1.294, 4.446, -8.29], [-1.282, 0.919, -8.232], [-3.856, 4.406, -8.286], [-6.368, 0.925, -8.233], [-2.559, 0.142, -8.231], [-2.552, 3.662, -8.136], [-5.127, 3.648, -8.114], [-0.004, 3.745, -8.134], [-2.561, 6.314, -7.074], [-0.0, 6.317, -7.061], [-5.099, 6.322, -7.066], [-6.378, 5.452, -7.066], [-1.275, 5.441, -7.056], [-7.664, 2.713, -7.03], [-3.843, 5.436, -7.054], [-1.277, 1.827, -7.019], [-6.382, 1.797, -7.019], [-2.556, 2.698, -6.985], [-3.833, 1.796, -7.022], [-5.113, 2.682, -6.985], [-5.108, -0.005, -5.762], [0.001, -0.002, -5.756], [-6.384, 4.526, -5.752], [-1.277, 4.528, -5.746], [-1.275, 0.902, -5.744], [-3.831, 4.523, -5.747], [-2.555, 0.004, -5.75], [-6.39, 0.896, -5.736], [-5.111, 3.62, -5.724], [-2.553, 3.626, -5.723], [0.003, 3.632, -5.732], [-3.831, 0.895, -5.741], [-6.386, 5.422, -4.476], [-1.276, 5.423, -4.473], [0.001, 2.712, -4.471], [-5.109, 6.322, -4.474], [-1.276, 1.805, -4.47], [-2.553, 6.324, -4.476], [-3.832, 5.425, -4.473], [-0.0, 6.321, -4.472], [-6.388, 1.8, -4.47], [-5.111, 2.708, -4.463], [-3.833, 1.803, -4.469], [-2.555, 2.711, -4.464], [-1.278, 4.517, -3.194], [-1.278, 0.903, -3.194], [-6.387, 4.517, -3.194], [-6.387, 0.903, -3.194], [-3.832, 4.517, -3.194], [-3.832, 0.903, -3.194], [0.0, 0.0, -3.194], [0.0, 3.613, -3.194], [-5.11, 0.0, -3.194], [-5.11, 3.613, -3.194], [-2.555, 0.0, -3.194], [-2.555, 3.613, -3.194], [0.0, 6.323, -1.916], [0.0, 2.71, -1.916], [-5.11, 6.323, -1.916], [-5.11, 2.71, -1.916], [-2.555, 6.323, -1.916], [-2.555, 2.71, -1.916], [-6.387, 1.807, -1.916], [-6.387, 5.42, -1.916], [-3.832, 1.807, -1.916], [-3.832, 5.42, -1.916], [-1.278, 1.807, -1.916], [-1.278, 5.42, -1.916], [-6.387, 0.903, -0.639], [-6.387, 4.517, -0.639], [-3.832, 0.903, -0.639], [-3.832, 4.517, -0.639], [-1.278, 0.903, -0.639], [-1.278, 4.517, -0.639], [-5.11, 3.613, -0.639], [-5.11, 7.227, -0.639], [-2.555, 3.613, -0.639], [-2.555, 7.227, -0.639], [0.0, 3.613, -0.639], [0.0, 7.227, -0.639], [-5.11, 2.71, 0.639], [-5.11, 6.323, 0.639], [-2.555, 2.71, 0.639], [-2.555, 6.323, 0.639], [-7.665, 2.71, 0.639], [-7.665, 6.323, 0.639], [-3.832, 5.42, 0.639], [-3.832, 1.807, 0.639], [-1.278, 5.42, 0.639], [-1.278, 1.807, 0.639], [-6.387, 5.42, 0.639], [-6.387, 1.807, 0.639], [-3.832, 4.517, 1.916], [-3.832, 0.903, 1.916], [-1.278, 4.517, 1.916], [-1.278, 0.903, 1.916], [-6.387, 4.517, 1.916], [-6.387, 0.903, 1.916], [-2.555, 0.0, 1.916], [-2.555, 3.613, 1.916], [0.0, 0.0, 1.916], [0.0, 3.613, 1.916], [-5.11, 0.0, 1.916], [-5.11, 3.613, 1.916], [-2.555, 6.323, 3.194], [-2.555, 2.71, 3.194], [0.0, 6.323, 3.194], [0.0, 2.71, 3.194], [-5.11, 6.323, 3.194], [-5.11, 2.71, 3.194], [-1.278, 1.807, 3.194], [-1.278, 5.42, 3.194], [-6.387, 1.807, 3.194], [-6.387, 5.42, 3.194], [-3.832, 1.807, 3.194], [-3.832, 5.42, 3.194], [-2.554, -0.003, 4.465], [-5.112, -0.003, 4.469], [-1.277, 0.901, 4.463], [-7.663, -0.003, 4.471], [-3.833, 0.902, 4.468], [-7.665, 3.614, 4.469], [-3.833, 4.516, 4.474], [-2.554, 3.613, 4.472], [-6.389, 4.515, 4.472], [-5.111, 3.616, 4.472], [-1.277, 4.516, 4.478], [-6.385, 0.905, 4.477], [-3.834, 1.811, 5.733], [-3.831, 5.425, 5.738], [-1.278, 1.808, 5.731], [-6.384, 1.821, 5.74], [-2.555, 6.317, 5.737], [-5.115, 6.317, 5.743], [-7.662, 6.322, 5.746], [-1.275, 5.42, 5.753], [-7.666, 2.71, 5.742], [-2.555, 2.711, 5.744], [-6.393, 5.414, 5.753], [-5.107, 2.718, 5.754], [-2.549, 0.003, 7.011], [-3.845, 0.879, 7.008], [-1.28, 0.885, 6.992], [-5.11, -0.004, 7.029], [-5.11, 3.638, 7.056], [-7.666, 0.015, 7.035], [-0.005, 3.612, 7.048], [-2.558, 3.613, 7.056], [-6.38, 0.902, 7.058], [-3.818, 4.511, 7.059], [-6.396, 4.498, 7.042], [-1.281, 4.498, 7.069], [-6.395, 1.952, 8.16], [-3.844, 1.857, 8.155], [-3.802, 5.56, 8.173], [-1.296, 1.824, 8.198], [-1.266, 5.53, 8.234], [-2.583, 2.633, 8.257], [-5.081, 6.275, 8.252], [-0.024, 2.638, 8.276], [-7.666, 6.321, 8.239], [-6.392, 5.466, 8.283], [-2.534, 6.345, 8.281], [-5.117, 2.702, 8.327], [-1.956, 0.425, 10.165], [-3.59, 2.586, 10.324], [-5.575, 4.339, 10.367], [-4.819, 7.231, 10.315], [-0.797, 3.525, 10.251], [-7.506, 6.171, 10.387], [-2.784, 5.344, 11.468], [-6.67, 1.674, 11.648], [-1.782, 2.532, 12.838], [-4.588, 3.378, 12.944], [-5.627, 6.128, 12.937], [-0.811, 7.007, 12.977], [-3.641, 0.614, 12.99], [-7.391, 4.241, 12.894], [-2.672, 5.133, 14.25], [-6.452, 1.492, 14.272], [-0.781, 3.324, 15.556], [-4.61, 6.914, 15.636], [-7.455, 6.076, 15.624], [-3.583, 2.447, 15.596], [-1.799, 0.548, 15.617], [-5.601, 4.16, 15.59], [-2.69, 5.13, 16.925], [-6.566, 1.546, 16.894], [-0.762, 6.907, 18.278], [-4.586, 3.284, 18.268], [-5.615, 6.011, 18.29], [-1.751, 2.425, 18.243], [-7.44, 4.133, 18.277], [-3.614, 0.512, 18.306], [-2.626, 5.053, 19.639], [-6.442, 1.44, 19.615], [-0.738, 3.196, 20.959], [-4.602, 6.801, 20.968], [-7.444, 5.954, 20.902], [-3.609, 2.324, 20.909], [-1.734, 0.467, 20.974], [-5.568, 4.039, 20.991], [-2.724, 4.95, 22.313], [-6.529, 1.338, 22.308]]}}], "notes_on_the_results": {"notes": ["the search could add or remove atoms at the chemical potentials given, as if from a reservoir, and the interface energy includes what that gained; had the two crystals been their only source, with pure elements left over, the same cells would give 3.44 J/m², or less if those elements reacted in turn"]}, "run_times": ["structure search with the learned potential PET-MAD, 3 runs (146 to 246 atoms): 590 to 994 s each on 16 vCPUs (Intel Xeon).", "r²SCAN relaxation in our DFT code, 3 runs (146 to 246 atoms): 399 to 699 s each on 16 vCPUs (AMD EPYC, Intel Xeon).", "r²SCAN single point in our DFT code (146 atoms): 349 s on 16 vCPUs (Intel Xeon).", "r²SCAN single point in our DFT code, 2 runs (223 to 246 atoms): 186 to 275 s each on 16 vCPUs (Intel Xeon)."]}